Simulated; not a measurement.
{"formula": "Rb2PdF6", "space_group": "Fm-3m", "property": "large polarons", "method": {"name": "r²SCAN, by Fröhlich's model and Feynman's solution of it, from the band masses, the Born charges and the vibrations at Γ", "program": "dft", "known_error": "In our tests on six simple semiconductors and halides, the electrons' coupling lay within 20% of the value that follows from measurements in five (listed by Devreese, arXiv:cond-mat/0004497) and was half of it in CuCl (whose measured phonon we took from memory), and holes, edges of d or f bands and compounds of Pb, Bi or Po weren't tested."}, "notes": ["Masses are in electron masses, at the polar phonons' energy from each band edge, and α is the Fröhlich coupling. The model leaves out short-range forces, which can trap a carrier whatever its α.", "The remaining notes are on the crystal's structure and ground state.", "In our tests on compounds of Rh, Ir, Pd, Pt or Au with oxygen or a halogen, the gap in r²SCAN was typically 30 to 50% narrower than HSE06's, which may itself be too wide."], "caution": "Some of these results are doubtful; see the notes after them.", "structure": {"cell": {"a": 8.538}, "sites": [["Rb", "8c", 0.25, 0.25, 0.25], ["Pd", "4a", 0, 0, 0], ["F", "24e", 0.2246, 0, 0]], "relaxed_in": "r²SCAN", "starting_structure": "a calculated one from the Materials Project"}, "values": {"electron_frohlich_coupling": 9.86, "electron_polaron_binding_meV": null, "electron_polaron_mass_m_e": null, "hole_frohlich_coupling": 22.0, "hole_polaron_binding_meV": null, "hole_polaron_mass_m_e": null, "mean_longitudinal_polar_phonon_meV": 22}, "ground_state": {"method": "r²SCAN", "program": "dft", "energy_above_hull_meV_per_atom": 0, "magnetic_order": "none"}, "notes_on_the_results": {"notes": ["ε∞ is 2.27 and ε₀ is 4.88, and 1/ε∞ − 1/ε₀, as a mean over directions, is 0.236. The longitudinal polar modes that screen most lie between 15 and 78 meV. One mean stands for them only roughly.", "Electrons, at X: the conductivity mass is 2.6, and α uses ⟨√m⟩² = 2.6. Summed over the polar modes, α is 9.86, and with a mean phonon of 22 meV the length √(ħ/2mω) is 8.1 Å. The polaron is bound by 295 meV, and its mass is 280. The polaron's binding and mass count as no value, since so strongly coupled a carrier may well trap itself and hop, which a large polaron's model doesn't describe.", "Holes, at X: the conductivity mass is 10, and α uses ⟨√m⟩² = 13, over 2 bands. Summed over the polar modes, α is 21.99, and with a mean phonon of 22 meV the length √(ħ/2mω) is 3.6 Å. The polaron is bound by 1210 meV, and its mass is 61000. The bands' mixing, which is left out, would make the polaron heavier. By direction and band, the masses run from about 3.6 to 280 or more, so one mass stands for them only roughly. The polaron's binding and mass count as no value, since so strongly coupled a carrier may well trap itself and hop, which a large polaron's model doesn't describe."]}, "run_times": {"this_property": ["r²SCAN DFPT Γ-point phonons, permittivity and Born charges with their ground state (9 atoms, 5×5×5 k-mesh, further k-points of its own for the field's response): 17 s on 16 vCPUs (AMD EPYC).", "r²SCAN single point with band energies (9 atoms, 4×4×4 k-mesh, bands at 56 k-points): 15 s on 4 vCPUs (AMD EPYC).", "Together these used 5.5 vCPU-minutes."]}}